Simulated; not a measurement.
{"formula": "Bi2NiRuO8", "space_group": "Cmmm", "property": "Mössbauer parameters", "of": {"nucleus": "99Ru"}, "method": {"name": "r²SCAN", "program": "dft", "known_error": "In our tests its isomer shifts missed 11 measured ones by 0.06 mm/s on average, of a range of 1.9."}, "notes": ["The parameters are for atoms at rest. Velocities are for the γ ray of 89.4 keV. They are calculated without the U, on the structure and in the magnetic order that r²SCAN+U gave. The coupling is eQVzz, for the excited level's tabulated quadrupole moment Q of +231 mb (Stone, IAEA, INDC(NDS)-0833, 2021).", "The hyperfine field rests on the calculated magnetic order, leaves out its orbital and dipolar parts, which can be as large, and isn't given as a value. In our tests on two oxides, with parallel spins, it was 0.9 and 2.9 times the measured one.", "The isomer shift is against Ru metal, from the density at the nucleus by a straight line that is fitted to the measured shifts of 11 sites. Four of those are complex ions, which we calculated in salts of our own choice. We haven't compared this nucleus's calculated couplings with measured ones.", "Spin–orbit coupling is left out, which can move the gradients at and beside Bi. In our tests it moved some heavy elements' by next to nothing, and Bi's in Bi₂Se₃ by over half.", "The gradients are those of the magnetic state, whose order, uneven filling of the orbitals or slight distortion can give a site a gradient or an asymmetry that the structure's symmetry forbids.", "The gradient at Ru depends on how its open d shell is filled, which spin–orbit coupling, left out here, can change. In our tests on four salts of Fe with nearly degenerate d orbitals, the splittings were mostly 1.6 to 3 times too large.", "The remaining notes are on the crystal's structure and ground state.", "The magnetic orders were compared without spin–orbit coupling, which is strong on Ru, and can change which is lowest.", "r²SCAN+U can choose the wrong magnetic order, or give one to a crystal that really has none."], "caution": "The crystal's structure or ground state is in some doubt; see the notes after the results.", "values": {"sites": {"Ru": {"isomer_shift_mm_per_s": -0.15, "quadrupole_coupling_mm_per_s": 0.78, "Vzz_1e21_V_per_m2": 10.1, "asymmetry": 0.55, "Vzz_axis": "along b (towards a neighbouring O)", "contact_hyperfine_field_T": null}}}, "structure": {"cell": {"a": 6.623, "b": 6.685, "c": 6.612}, "sites": [["Bi", "4k", 0, 0, 0.246], ["Ni", "2b", 0.5, 0, 0], ["Ru", "2c", 0.5, 0, 0.5], ["O", "4i", 0, 0.2033, 0], ["O", "4j", 0, 0.2071, 0.5], ["O", "8o", 0.3179, 0, 0.2627]], "relaxed_in": "r²SCAN+U (U = 2.4 eV on Ni)", "starting_structure": "a calculated one from the Alexandria database"}, "ground_state": {"method": "r²SCAN+U", "program": "dft", "energy_above_hull_meV_per_atom": 55, "magnetic_order": "antiferromagnetic"}, "notes_on_the_results": {"notes": ["At Ru the calculation gives a contact hyperfine field of size 36.2 T.", "By Löwdin's projections, Ru's d orbitals hold 6.06 electrons, and dxy + dx²−y² − (dxz + dyz)/2 − dz² is +0.35, with z along the axis of Vzz. These counts move charge from anions to cations, so they compare only between sites with like neighbours, and to about 0.03 electron. A positive imbalance makes Vzz more positive, but uneven p orbitals, which aren't counted, often outweigh it.", "The remaining notes are on the crystal's structure and ground state.", "In its magnetic order, a distortion shifts atoms by up to 0.03 Å, which is averaged out in the structure that is given.", "The electrons with a U may settle in several states, and this is the lowest that a search found in this cell.", "The crystal has moments on Ru, which has no U, and in our tests on such compounds so narrow a gap in r²SCAN+U was typically a seventh of HSE06's."]}, "run_times": {"this_property": ["r²SCAN single point (24 atoms, 36 k-points, spin-polarised): 69 s on 4 vCPUs (AMD EPYC).", "r²SCAN single point, 2 runs (24 atoms, 140 k-points, spin-polarised): 48 to 54 s each on 16 vCPUs (AMD EPYC).", "r²SCAN single point with electric field gradients (24 atoms, 140 k-points, spin-polarised): 47 s on 16 vCPUs (AMD EPYC).", "Together these used 44 vCPU-minutes."]}}